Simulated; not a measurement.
{"formula": "MnFe2Co", "space_group": "I4/mmm", "property": "optical response and colour of a metal", "method": {"name": "r²SCAN", "program": "dft", "known_error": "In our tests on 21 metals, its reflectance near 633 nm missed the measured one by 4 percentage points in the median, but by 19 to 28 in copper, TiN and AuAl₂, and in an earlier test by 38 in VN."}, "notes": ["The spectrum is that of independent particles, without local fields or spin–orbit coupling. The free electrons' damping isn't calculated, but taken as 0.1 eV. The transitions between bands are smeared by 0.1 eV, and their lifetimes, which would smooth peaks and dips, are left out.", "A reflectance is a flat surface's at normal incidence, and the colour is that of its mirror reflection in daylight. They and ε are means over polarisations. The film is free-standing and has that mean ε, and the sunlight is AM1.5G. The sphere is far smaller than the wavelength, and a value for a range is a mean over photon energy.", "These are the figures of the magnetic order that is given, and can change much with that order. The plasma energy and colour can be far off if the moments are false.", "The lowest plasmon is taken as the first energy at which ε₁ rises through zero with an ε₂ under 2, or under 5 if that zero is sharp. The strongest peak of energy loss can lie far higher. Over 8 eV ε₁ often grazes zero, so the plasmon can be many eV wide, and another zero could have counted. Its energy hasn't been tested against measurement.", "The remaining notes are on the crystal's structure and ground state.", "r²SCAN puts the magnetic metals Cr, Fe and Co too low in energy beside many of their compounds, so one that has been made can seem unstable, most of all where that element is among its competing phases.", "r²SCAN can give a metal moments that are too large, or that the real one lacks, and can choose the wrong order."], "values": {"unscreened_plasma_energy_of_free_electrons_eV": 4.76, "least_unscreened_plasma_energy_over_polarisations_eV": 4.49, "polarisation_of_plasmon_and_onset": "none, as they are those of the mean ε", "lowest_plasmon_eV": 11.2, "interband_onset_eV": null, "reflectance_percent": {"450 nm": 62, "550 nm": 58, "633 nm": 58, "650 nm": 58}, "permittivity_at_633_nm": {"ε1": 5.2, "ε2": 31}, "interband_ε2": {"0.5 eV": 17, "0.75 eV": 19, "1 eV": 25, "1.25 eV": 28, "1.5 eV": 34, "2 eV": 30, "3 eV": 24, "5 eV": 7.5}, "colour_CIELAB": {"L*": 81, "a*": 1, "b*": -3, "C*": 3}, "sunlight_absorbed_by_an_opaque_piece_percent": 41, "daylight_through_a_10_nm_film_percent": 14, "width_of_hyperbolic_range_eV": 0.0, "absorption_of_a_small_sphere_in_water_um2_per_um3": {"400 to 700 nm": 9.0, "700 to 1350 nm": 3.6}, "mean_interband_ε2_from_800_to_2500_nm": 25}, "structure": {"cell": {"a": 3.59, "c": 7.286}, "sites": [["Mn", "2a", 0, 0, 0], ["Fe", "4d", 0, 0.5, 0.25], ["Co", "2b", 0, 0, 0.5]], "relaxed_in": "r²SCAN", "starting_structure": "a calculated one from the Alexandria database"}, "ground_state": {"method": "r²SCAN", "program": "dft", "energy_above_hull_meV_per_atom": 195, "magnetic_order": "ferrimagnetic"}, "notes_on_the_results": {"notes": ["The free electrons' plasma energy is 4.76 eV (4.9 across c and 4.5 along c). The mean ε₁ first rises through zero at 0.77 eV, but with an ε₂ of 24 that is too damped to count as a plasmon. The lowest zero that is sharp, or has little loss, is the plasmon at 11.20 eV.", "Up to 8 eV, the mean ε₂ of the transitions between bands has local peaks of 35 at 1.6 eV and 4.5 at 7.5 eV. It is already over 1 at 0.3 eV, the lowest energy that is looked at, so no onset is given. A clear window, in which it stays under 1 just above the plasmon, is looked for only where the plasmon lies under 5 eV.", "At 633 nm, depending on the polarisation, it reflects 60% across c and 53% along c, a contrast of 7 points.", "The absorption of a small sphere of it in water has no strong, clear peak between 0.5 and 5 eV, but rises to 71 μm² per μm³ by 5 eV. The sphere's plasmon needs ε₁ near −3.5 and a small ε₂.", "From 0.68 eV to 0.81 eV, ε₁ is negative for one polarisation and positive for another, and that is the widest of several such stretches. But to count as hyperbolic it has to be larger in size than ε₂ in both, and no such range is 0.05 eV wide. Within that stretch it comes nearest at 0.75 eV, where ε is −6.8 + 22i across c and 8.4 + 28i along c."]}, "run_times": {"this_property": ["r²SCAN single point with independent-particle optics (4 atoms, 4,500 k-points, 36 empty bands, spin-polarised): 14 min on 4 vCPUs (Intel Xeon 6975P-C)."]}}